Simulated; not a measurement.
{"formula": "ScPd2Ag", "space_group": "P4/mmm", "property": "vacancy", "of": {"defect": "Ag vacancy", "charge": 0}, "method": {"name": "r²SCAN supercell, relaxed in a fixed cell", "program": "dft", "known_error": "In 25 pure metals the vacancy's energy was 0.3 eV from the measured one on average and up to 1.1 eV off; no alloy or metallic compound was checked, and of magnetic compounds only two oxides, whose O vacancies were 0.3 and 0.9 eV too high."}, "notes": ["It is in a supercell of 48 atoms that repeats every 9.6 Å.", "In the compound the chemical potential of Ag is at most its element's, and wherever it is lower, the vacancy costs less by as much."], "values": {"formation_energy_with_its_atom_put_in_its_element_eV": 0.96, "the_same_with_no_atom_moved_eV": 1.12, "element_as": "fcc Ag (space group Fm-3m)", "change_of_net_moment_muB": 0.0}, "structure": {"cell": {"a": 4.134, "c": 3.801}, "sites": [["Sc", "1a", 0, 0, 0], ["Pd", "2e", 0, 0.5, 0.5], ["Ag", "1c", 0.5, 0.5, 0]], "relaxed_in": "r²SCAN", "starting_structure": "a calculated one from the Alexandria database"}, "ground_state": {"method": "r²SCAN", "program": "dft", "energy_above_hull_meV_per_atom": 11, "magnetic_order": "none"}, "notes_on_the_results": {"notes": ["Relaxing moves the nearest atoms: 8 Pd by 0.02 Å inwards; 4 Sc by 0.13 Å inwards.", "A learned potential (PET-OMat) gave DFT its first guess, and found no other low minimum by pushing the atoms around this vacancy."]}, "run_times": {"this_property": ["The learned potential PET-OMat, relaxations of a supercell with a vacancy (47 atoms, 1 defect position): 24 s on 16 vCPUs (Intel Xeon).", "r²SCAN relaxation in a fixed cell, 2 runs (3×3×3 k-mesh, 3 steps): 24 s (47 atoms) and 58 s (48 atoms) on 16 vCPUs.", "r²SCAN single point, 5 runs: from 30 s (4 atoms, 2,520 k-points) to 2.9 min (47 atoms, 210 k-points) on 16 vCPUs (Intel Xeon), summing to 8.4 min.", "r²SCAN single point (4 atoms, 324 k-points): 11 s on 4 vCPUs (Intel Xeon).", "Together these used 2.7 vCPU-hours.", "Its runs, timed or not, include those on the perfect crystal, but not any shared ones behind its element's energy."]}}